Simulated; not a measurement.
{"formula": "Pt2In3", "space_group": "P-3m1", "property": "electron–phonon coupling and superconductivity", "method": {"name": "Harmonic phonons and their coupling to the electrons by linear response in PBEsol, with spin–orbit coupling, and then the isotropic Eliashberg equations, with an assumed μ* of 0.13, the conventional value (arXiv:cond-mat/9604124), which we take at the phonons' root mean square energy", "program": "dft", "known_error": "In our tests on 11 heavy superconductors it gave 0.4 to 3.4 times the measured transition temperatures, and typically 0.8 times."}, "notes": ["The mesh of phonons stands for a supercell 11 Å wide. The electrons' smearing of 0.4 eV, with which the phonons were calculated, can hide a weak charge-density wave. For the sums over the Fermi surface, the phonons and their coupling were interpolated onto a much denser mesh.", "With an eighth of the points on the mesh for the Fermi surface, λ comes out within 1%. The full mesh's density of states is within 3% of the converged one. The phonons' own mesh wasn't refined. At q = (0.5, 0, 0) and q = (0.5, 0, 0.5) in the reciprocal axes of the cell that is given, where a distortion would double the primitive cell, the phonons are merely interpolated, so an instability there could be missed.", "A transition temperature of zero means that none was found down to 0.1 K.", "It's in PBEsol since we don't run r²SCAN's linear response with spin–orbit coupling."], "caution": "Some of these results are doubtful; see the notes after them.", "structure": {"cell": {"a": 4.567, "c": 5.568}, "sites": [["Pt", "2d", "1/3", "2/3", 0.1622], ["In", "1a", 0, 0, 0], ["In", "2d", "1/3", "2/3", 0.6504]], "relaxed_in": "r²SCAN", "starting_structure": "a calculated one from the Materials Project"}, "values": {"electron_phonon_coupling_lambda": 0.21, "lambda_by_the_element_that_moves": {"Pt": 0.11, "In": 0.1}, "three_lowest_branches_share_of_lambda_percent": 35, "most_strongly_coupled_share_of_the_zone_that_gives_half_of_lambda_percent": 39, "superconducting_temperature_K": 0.0, "superconducting_temperature_at_other_mu_star_K": {"0.10": 0, "0.16": 0}, "superconducting_temperature_anisotropic_K": 0.0, "sommerfeld_coefficient_with_phonon_enhancement_mJ_per_K2_per_mol_of_formula_units": 2.9, "states_of_both_spins_at_fermi_level_per_eV_per_atom": 0.2, "plasma_energy_eV": 5.0, "root_mean_square_fermi_speed_1e6_m_per_s": 0.97, "coupling_weighted_logarithmic_mean_phonon_energy_meV": 9.8, "coupling_weighted_root_mean_square_phonon_energy_meV": 12, "lambda_times_mean_square_phonon_energy_meV2": 30, "phonon_energy_below_which_half_of_lambda_lies_meV": 9.4, "highest_phonon_energy_meV": 24}, "ground_state": {"method": "r²SCAN", "program": "dft", "energy_above_hull_meV_per_atom": 14, "magnetic_order": "none"}, "notes_on_the_results": {"notes": ["The values aren't for the structure given, but for the one to which it relaxes again in PBEsol without spin–orbit coupling, where its volume is 1.5% smaller."]}, "run_times": {"this_property": ["PBEsol single point, 2 runs (5 atoms): 3 s (100 k-points) and 14 s (972 k-points) on 4 vCPUs.", "PBEsol relaxation (5 atoms, 448 k-points, 5 steps): 6 s on 4 vCPUs (Intel Xeon 6975P-C).", "PBEsol+SOC DFPT electron–phonon coupling with its ground state, Boltzmann resistivity and Eliashberg equations (5 atoms, 486 k-points, 18-point q-mesh, 9,216-point fine k- and q-mesh): 15 min on 60 vCPUs (Intel Xeon).", "Together these used 16 vCPU-hours."]}}